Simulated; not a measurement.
{"formula": "Zr4CoCuP2", "space_group": "Pm", "property": "orbital make-up of the electronic states", "method": {"name": "r²SCAN, with Löwdin's projections of the states", "program": "our DFT code", "known_error": "In our tests on 61 crystals, our DFT code and VASP agreed within 0.05 eV on a centre and 1 point on a share nine times in ten, but another choice of orbitals often changes a share by 10 to 60% of itself, and typically moves a centre by 0.1 eV, or by 0.3 for an early metal's d and 0.7 for a metal's p."}, "notes": ["Our DFT code projects the states on free atoms' orbitals, made orthogonal by Löwdin's method, and our own script averages over energy, so counts and shares are approximate.", "A shell's centre is the mean energy of the middle 80% of its filled states, over all its element's atoms, and its marks are the means around their 10% and 90% points. Its count includes its share of the bonds, so a formally empty shell has one too.", "Energies are from the Fermi level, and states are counted down to −12 eV, or −17 for Zr 4d and P 3p. A shell may have gaps between its marks, so its centre is a mean and needn't be a level. Weight in a distant band can pull a mark far out, and the centre too.", "Densities of states are of both spins, and are converged to about 5%, except beside narrow peaks and in dips. Those at the Fermi level are averaged over about 0.1 eV, so beside a steep edge they take in its tail.", "The rest of the states lies in shells that aren't named, such as most elements' outer s, or in no orbital, as between the atoms. Most metals' empty p shells aren't projected on, so their neighbours' counts and shares take in part of that weight.", "The remaining notes are on the crystal's structure and ground state.", "r²SCAN puts the magnetic metals Cr, Fe and Co too low in energy beside many of their compounds, so one that has been made can seem unstable, most of all where that element is among its competing phases.", "A non-collinear magnetic order, of which none was calculated, may be lower.", "r²SCAN can give a metal moments that are too large, or that the real one lacks, and can choose the wrong order."], "values": {"filled_shells": {"Zr 4d": {"electrons_per_atom": 3.2, "centre_eV": -2.1, "lower_mark_eV": -5.8, "upper_mark_eV": -0.4}, "Co 3d": {"electrons_per_atom": 7.8, "centre_eV": -2.06, "lower_mark_eV": -3.7, "upper_mark_eV": -0.8}, "Cu 3d": {"electrons_per_atom": 9.6, "centre_eV": -3.8, "lower_mark_eV": -4.8, "upper_mark_eV": -2.6}, "P 3p": {"electrons_per_atom": 3.8, "centre_eV": -4.27, "lower_mark_eV": -6.0, "upper_mark_eV": -1.6}}, "states_at_the_fermi_level_per_eV_per_atom": 0.53, "mean_states_per_eV_per_atom_in_ranges_from_the_fermi_level": {"−1.5 to 0 eV": 0.82, "−0.3 to 0 eV": 0.56, "0 to 0.3 eV": 0.58, "0 to 1.5 eV": 0.52}, "shares_at_the_fermi_level_percent": {"Zr 4d": 68, "Co 3d": 14, "P 3p": 4, "Cu 3d": 3, "the rest": 12}, "states_at_the_fermi_level_per_eV_per_atom_of_its_element": {"Zr 4d": 0.72, "Co 3d": 0.6, "Cu 3d": 0.13, "P 3p": 0.076}}, "structure": {"cell": {"a": 5.256, "b": 3.642, "c": 7.508, "beta": 109.84}, "sites": [["Zr", "1a", 0, 0, 0], ["Zr", "1a", 0.4937, 0, 0.4873], ["Zr", "1b", 0.0596, 0.5, 0.6303], ["Zr", "1b", 0.5681, 0.5, 0.1451], ["Co", "1a", 0.9216, 0, 0.3623], ["Cu", "1b", 0.6392, 0.5, 0.7786], ["P", "1a", 0.4215, 0, 0.8572], ["P", "1b", 0.1376, 0.5, 0.2777]], "relaxed_in": "r²SCAN", "starting_structure": "a calculated one from the Open Quantum Materials Database"}, "ground_state": {"method": "r²SCAN", "program": "our DFT code", "energy_above_hull_meV_per_atom": 8, "magnetic_order": "antiferromagnetic"}, "notes_on_the_results": {"notes": ["Within 1.5 eV of the Fermi level the density of states, per eV and atom and averaged over about 0.1 eV, is highest (1.02) at −1.40 eV. It stays above half of that from −2.88 to +0.97 eV, which reaches beyond those 1.5 eV. Within 1.5 eV of the Fermi level it is lowest (0.36) at +1.20 eV."]}, "run_times": {"this_property": ["Our DFT code, r²SCAN single point with density of states (16 atoms, 180 k-points, 1,210-point k-mesh for the density of states, spin-polarised): 2.8 min on 16 vCPUs (AMD EPYC)."]}}